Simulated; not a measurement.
{"property": "core-level binding energies and their shifts (XPS)", "surface": "bare W(110)", "species": "BuOH (butanol), adsorbed whole. Its O is bonded to 1 W of the surface.", "structure_from": "r²SCAN+rVV10 in our DFT code relaxed it, after a search with a learned potential. It's the lowest structure found in which the adsorbate stays whole, and its reactions, which may lead lower, weren't searched for. In that functional it lies at -1.37 eV from the clean slab and the free adsorbate.", "series": ["Core levels after adsorption of water and the alcohols, ROH, on bare W(110), changing the group R", "Core levels after adsorption of butyl compounds, BuX, on bare W(110), changing the head group X", "Core levels after adsorption of BuOH on the close-packed faces of bare metals, changing the metal", "Core levels after adsorption of BuOH on the metals, nitrides and oxides that meet in selective deposition, changing the surface"], "slab": "The slab was cut from the bulk crystal, with 4 atomic layers. The lowest 2 are held at the bulk's places. Here its cell has 64 W, 4 C, O and 10 H in all, on 1.13 nm², which makes 0.88 of the added species per nm².", "definition": "A binding energy is the energy that takes one electron out of that atom's core shell, with the other electrons relaxed and the nuclei held, as in the main line of an X-ray photoelectron spectrum (XPS). It counts from the Fermi level. For a shift from a gas, the clean face's work function is added. A shift is this line less the other, so that a positive one is a higher binding energy. Its initial-state part is the change in the depth of the shell's Kohn–Sham level without a hole, and its final-state part is the rest, which is negative where the hole is better screened. Satellites, multiplets and vibrations are left out.", "method": "Plane-wave PAW DFT in VASP 6.6.1, in r²SCAN, RPBE and PBEsol, all on that one structure, with a cutoff of 450 eV, real-space projectors, Gaussian smearing of 0.15 eV, a Γ-centred 3×3 mesh, and the Coulomb kernel cut off across the vacuum. The PAW files are W_sv_GW, C, O and H. Each energy is the difference of two self-consistent total energies, with and without the hole (ΔSCF). The hole is spherical and has no spin, and the rest of the core is frozen. The runs have no spin. The electron goes to the Fermi level. Our own classical correction, for a charge and its mirror image with the calculated dipole, takes out the repulsion of the hole's periodic images. Charges are Bader's, from critic2, and count the hole's own. They're only a rough guide to a shift, since a hole makes its atom's basin swell, and the border between two atoms of one element moves easily. So a species' gain of Bader electrons overstates what the hole draws from the slab, most of all where its atom is bonded to the surface. A bond here is a distance within about 0.4 Å of the sum of two covalent radii.", "scale": "The calculation gives only differences, so each functional is made to match one measured line of each element, which no shift depends on: O 1s at 539.9 eV in H2O gas (as given by Ozaki et al., 2016); C 1s at 290.84 eV in CH4 gas (as given by Wang and Chong, 2025); W 4f7/2 at 31.4 eV from the Fermi level in tungsten (as given by the X-Ray Data Booklet).", "known_errors": "Our lab check was on faces of metals, clean and with atoms or small molecules. r²SCAN missed 19 measured shifts of the substrate's own top atoms by 0.07 eV on average, or 20% of their mean size (RPBE by 0.06 eV and PBEsol by 0.06 eV), and by 0.1 at most, and had the right sign in 15 of the 15 of 0.2 eV or more. It missed 34 binding energies by 0.20 eV on average, or 0.05% (RPBE by 0.26 eV and PBEsol by 0.27 eV), and by 0.7 at most. In a change of those from one species or surface to another it missed by 0.29 eV, or 23% of the changes' mean size. That met our own marks. It had no case like this one, with such a species on this sort of substrate, so these values' errors may be larger. On the molecules by which we chose the PAW files, r²SCAN's shifts differed on average from those of all-electron PySCF, whose whole core relaxes, by 0.03 eV for O (2%; 8 molecules; 0.05 eV in the final-state part alone), 0.05 eV for C (1%; 10 molecules; 0.03 eV in the final-state part alone) and 0.07 eV for W (1%; 4 molecules; 0.03 eV in the final-state part alone). In tests on Al, Cu or Ru, a line moved by 0.02 eV on average and 0.07 at most with the holes twice as far apart, at the same coverage (6 holes, in PBEsol); by 0.01 eV on average and 0.02 at most with a finer k-mesh (6 holes, in PBEsol); by 0.04 eV on average and 0.14 at most with a cutoff of 600 eV and exact projectors (6 holes, in r²SCAN). At the top of a tall species the holes' distance moved one by 0.11 eV. No thicker slab of a metal was tested. No shift of a surface species from a free molecule was checked against measurements, and such a one also has the error of the face's vacuum level. The lines are for this coverage, and include the field of the species in the other cells. In three PBEsol tests outside metals, a quarter of the coverage moved a line by 0.14 to 0.37 eV, or 14 to 27% of the species' change to the vacuum level. A line also depends on its structure: bonds 0.02 Å shorter moved one molecule's Hf 4f by 0.22 eV.", "substrate": {"about": "Its own lines are of a hole in a supercell of 64 atoms of the bulk crystal, at the slab's calculated lattice. The scales' crystals have lattices of their own, so even a pure metal's line can differ a little from the one that sets its scale.", "binding_energy_eV": {"W 4f7/2": {"r²SCAN": 31.39, "RPBE": 31.39, "PBEsol": 31.39}}, "clean_face's_work_function_eV": {"r²SCAN": 4.92, "RPBE": 4.68, "PBEsol": 4.92}, "work_function_with_the_species_in_r²SCAN_eV": 3.83}, "lines": [{"line": "O 1s", "atom": "O1", "which_is": "O in BuOH, bonded to H and C, and to W of the surface", "atoms_like_it_with_itself": 1, "bond_lengths_ang": {"H": [0.97], "C": [1.46], "surface W": [2.2]}, "height_over_the_clean_face's_outermost_heavy_atom_ang": 2.3, "binding_energy_eV": {"r²SCAN": 533.51, "RPBE": 533.49, "PBEsol": 533.54}, "shifts": [{"from": "free BuOH's O bonded to H and C", "eV": {"r²SCAN": -0.21, "RPBE": -0.42, "PBEsol": -0.25}, "initial-state_part_in_r²SCAN_eV": 3.02, "final-state_part_in_r²SCAN_eV": -3.23}], "in_r²SCAN": {"bader_charge_without_and_with_the_hole_e": [-1.25, null], "species'_gain_of_bader_electrons_with_the_hole": 0.45, "correction_for_the_hole's_images_already_included_eV": -0.02}}, {"line": "C 1s", "atom": "C2", "which_is": "C in BuOH, bonded to 2 H, O and C", "atoms_like_it_with_itself": 1, "bond_lengths_ang": {"H": [1.09, 1.09], "O": [1.46], "C": [1.51]}, "height_over_the_clean_face's_outermost_heavy_atom_ang": 3.3, "binding_energy_eV": {"r²SCAN": 286.7, "RPBE": 286.63, "PBEsol": 286.6}, "shifts": [{"from": "free BuOH's C bonded to 2 H, O and C", "eV": {"r²SCAN": -0.47, "RPBE": -0.68, "PBEsol": -0.59}, "initial-state_part_in_r²SCAN_eV": 1.87, "final-state_part_in_r²SCAN_eV": -2.34}], "in_r²SCAN": {"bader_charge_without_and_with_the_hole_e": [0.43, -0.64], "species'_gain_of_bader_electrons_with_the_hole": 0.46, "correction_for_the_hole's_images_already_included_eV": -0.06}}, {"line": "C 1s", "atom": "C3", "which_is": "C in BuOH, bonded to 2 H and 2 C", "atoms_like_it_with_itself": 2, "bond_lengths_ang": {"H": [1.1, 1.1], "C": [1.52, 1.52]}, "height_over_the_clean_face's_outermost_heavy_atom_ang": 3.7, "binding_energy_eV": {"r²SCAN": 285.05, "RPBE": 285.08, "PBEsol": 285.02}, "shifts": [{"from": "free BuOH's C bonded to 2 H and 2 C (the mean of 2 such atoms, at 290.44 eV in r²SCAN, which lie from 290.39 to 290.48)", "eV": {"r²SCAN": -0.47, "RPBE": -0.64, "PBEsol": -0.57}, "initial-state_part_in_r²SCAN_eV": 1.54, "final-state_part_in_r²SCAN_eV": -2.01}], "in_r²SCAN": {"bader_charge_without_and_with_the_hole_e": [0.03, -1.08], "species'_gain_of_bader_electrons_with_the_hole": 0.35, "range_of_the_like_atoms'_initial-state_shifts_from_this_one_eV": [0.0, 0.17], "correction_for_the_hole's_images_already_included_eV": -0.11}}, {"line": "C 1s", "atom": "C4", "which_is": "C in BuOH, bonded to 3 H and C", "atoms_like_it_with_itself": 1, "bond_lengths_ang": {"H": [1.09, 1.09, 1.1], "C": [1.52]}, "height_over_the_clean_face's_outermost_heavy_atom_ang": 3.9, "doubt": "With a hole in every cell the work function is under 2 eV, so the species probably draws too many electrons. In one such test, putting the holes twice as far apart cut those by 30%, and the line by 0.11 eV.", "binding_energy_eV": {"r²SCAN": 284.78, "RPBE": 284.83, "PBEsol": 284.73}, "shifts": [{"from": "free BuOH's C bonded to 3 H and C", "eV": {"r²SCAN": -0.73, "RPBE": -0.89, "PBEsol": -0.81}, "initial-state_part_in_r²SCAN_eV": 1.22, "final-state_part_in_r²SCAN_eV": -1.95}], "in_r²SCAN": {"bader_charge_without_and_with_the_hole_e": [0.01, -1.11], "species'_gain_of_bader_electrons_with_the_hole": 0.3, "correction_for_the_hole's_images_already_included_eV": -0.14}}, {"line": "W 4f7/2", "atom": "W5", "which_is": "surface W bonded to 10 W, and to O of the species", "atoms_like_it_with_itself": 1, "bond_lengths_ang": {"W": "2.75 to 3.19", "species O": [2.2]}, "height_over_the_clean_face's_outermost_heavy_atom_ang": 0.1, "binding_energy_eV": {"r²SCAN": 31.43, "RPBE": 31.42, "PBEsol": 31.44}, "shifts": [{"from": "the substrate's own line", "eV": {"r²SCAN": 0.04, "RPBE": 0.03, "PBEsol": 0.05}, "initial-state_part_in_r²SCAN_eV": 0.2, "final-state_part_in_r²SCAN_eV": -0.16}], "in_r²SCAN": {"bader_charge_without_and_with_the_hole_e": [0.23, -0.34], "correction_for_the_hole's_images_already_included_eV": 0.0}}], "agreement_of_the_functionals": {"shifts_whose_sign_they_agree_on": 4, "shifts_whose_sign_they_disagree_on": 0, "other_shifts_within_0.1_eV_of_zero_in_one_or_more": 1, "their_mean_span": "0.15 eV, or 40% of the shifts' mean size"}, "clean_face's_top_atoms'_binding_energies_in_r²SCAN_eV": ["W bonded to 10 W, 0.0 Å deep: 31.16", "W bonded to 14 W, 2.2 Å deep: 31.40"], "structure": {"about": "In Å, with z along the outward normal. The atoms with lines are numbered, and the rest of the species and the slab's nearest atoms follow.", "cell_ang": [[10.951, 0.0, 0.0], [-3.65, 10.325, 0.0], [0.0, 0.0, 22.0]], "atoms": ["O1 0.00 0.00 0.00", "C2 0.86 0.56 1.04", "C3 2.01 -1.68 1.43", "C4 3.35 -2.39 1.56", "W5 0.11 0.08 -2.20", "C 2.16 -0.20 1.16", "H 3.93 -1.99 2.39", "H 3.23 -3.46 1.70", "H 3.94 -2.24 0.65", "H 1.41 -1.84 2.34", "H 1.45 -2.15 0.61", "H 2.75 0.28 1.96", "H 2.76 -0.05 0.24", "H 0.29 0.54 1.96", "H 1.02 1.59 0.73", "H -0.32 -0.88 0.25", "W 2.86 0.08 -2.32", "W -0.79 2.67 -2.33", "W -2.64 0.06 -2.32", "W -0.80 -1.22 -4.47", "W 1.02 1.36 -4.47", "W 1.01 -2.53 -2.33", "W 3.76 -2.51 -2.31", "W -1.70 1.35 -4.47", "W 1.92 -1.21 -4.47", "W 1.95 2.67 -2.32", "W -1.73 -2.53 -2.32"]}, "run_times": ["the ground state of a slab in VASP, in PBEsol and then RPBE and then r²SCAN (79 atoms): 5,241 s on 16 vCPUs (AMD EPYC).", "a core hole of a slab in VASP, in PBEsol and then RPBE and then r²SCAN, 5 runs (79 atoms): 4,699 to 9,262 s each on 16 vCPUs (AMD EPYC)."]}